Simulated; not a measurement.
{"material": "ZrO2 with Gd on 6.25% of the cation sites and compensating vacancies on 1.56% of the O sites, as a (001) film at +2% biaxial strain", "wanted": "its permittivity, stiffness and piezoelectric constants", "series": ["Fluorite oxides with 2 Gd on cation sites and 1 anion vacancy, in a cell of 32 formula units, as a (001) film at +2% strain: the host changes", "ZrO2 with 2 X on cation sites and 1 anion vacancy, in a cell of 32 formula units, as a (001) film at +2% strain: the element X changes", "ZrO2 with 2 Gd on cation sites and 1 anion vacancy, in a cell of 32 formula units, as a (001) film: the strain changes", "ZrO2 with 2n Gd on cation sites and n anion vacancies, in a cell of 32 formula units, as a (001) film at +2% strain: the number n changes"], "method": "Plane-wave PAW DFT in our DFT code, at 0 K, in a neutral periodic cell of 32 formula units, Zr30Gd2O63, with a smooth cutoff centred at 570 eV (510 in HSE06). Structures were searched with the learned potential PET-MAD, and relaxed on the forces of r²SCAN+rVV10. The cations are in one fixed quasi-random arrangement. Vacancies and guest anions are on the lowest sites that a search of each stress-free phase found. The search for the tetragonal phase leans against forms in which Hf and Zr lose their eighth bond, so such a form can lie lower. The film is a bulk cell with no surfaces, whose plane is held at this strain from the same composition's stress-free polar phase (positive is tensile). It can stretch and shear out of that plane. The other phases are clamped to that plane, each in the lowest of the orientations that fit it best. One that wasn't found may last in an orientation that fits less well. The 4f shell of Gd is held in the core. Values in r²SCAN, PBEsol and LDA are each relaxed again in that functional, on its own lattice. Gaps are between the last filled and the first empty level on four k-points that include Γ, after a search for lower electronic states, and HSE06's are on the r²SCAN+rVV10 structures. Optical permittivities and Born charges are by perturbation theory, on k-points that our DFT code refines. The ions' harmonic response, the stiffness and the Berry phases are by finite differences on the k-point (¼, ¼, ¼).", "definitions": "Permittivities are relative and at fixed strain, stiffnesses are at fixed field, and piezoelectric constants are the proper ones. All are those of one domain, with no part from moving walls, hopping defects or a change of phase. Axes 1, 2 and 3 are x, y and z, which lie along or near each cell's a, b and c. In the polar phase a is the long axis, and c points along the polarisation as counted from the fluorite structure. The tetragonal phase has a cell like the fluorite's, and its fourfold axis is that of its largest shift, which is usually a. d33f is along the normal of the film, with the plane across it clamped. A mean is a third of the trace. Stiffnesses are the slopes of the stress in the strained state, and C13 is that of σ3. The effective polar frequency is that at which one vibration with all the Born charges' strength would give the ions' part of the permittivity. The shifts are means along axis 3, for a field or a strain along it, and linearity is tested only there. Coordinations are Hoppe's effective ones.", "known_errors": ["Mean errors of r²SCAN+rVV10 against measurements at room temperature, with marks that were set beforehand: monoclinic and polar fluorites' static permittivity, 17% on 4 values (mark 25%); bulk yttria-stabilised zirconia's static permittivity, 21% on 4 values (mark 20%) and 44% on 1 change with doping, which misses; doped tetragonal and cubic films' static permittivity, 41% on 6 values (mark 25%), which misses; yttria-stabilised zirconia's optical permittivity, 9% on 1 value (mark 10%).", "For HfO2 and its alloys alone, the sizes were off by these amounts: static permittivity −31 to +145% (8 values).", "For ZrO2 and its alloys alone, the sizes were off by these amounts: static permittivity −11 to +27% (6 values); optical permittivity +9% (1 value).", "Laboratories differ by up to about half on these permittivities. Stiffnesses, piezoelectric constants, strained films and uncompensated vacancies weren't checked against measurements.", "Against denser k-meshes, in one or two doped cells, the semilocal permittivities, stiffnesses and e33 moved by 0.2% at most, and the shears' e by under 2%, but the one k-point splits tetragonal HfO2's two equal principal values by up to 6%.", "In 16 polar cells VASP, along our DFT code's patterns of shifts, differed on average by 2.9% in the ions' part of ε33, 3.7% in e33 and 0.6% in C33.", "In 3 doped hafnias, the standard deviation between two or three quasi-random arrangements was 0 to 2% in the monoclinic phase's mean static permittivity, 1 to 5% in the polar one's, 18 to 39% in the tetragonal one's and 7 to 43% in e33.", "In 5 doped zirconias, the standard deviation between two or three quasi-random arrangements was 0 to 1% in the monoclinic phase's mean static permittivity, 1 to 10% in the polar one's, 2 to 7% in the tetragonal one's and 3 to 32% in e33."], "doubts": ["Some of these results are doubtful; see the notes after them."], "phases": {"polar orthorhombic (Pca2₁)": {"mean_static_permittivity": {"r²SCAN+rVV10": 28.4, "r²SCAN": 29.6, "PBEsol": 29.7, "LDA": 27.5}, "static_permittivity_normal_to_the_film": {"r²SCAN+rVV10": 31.9, "r²SCAN": 33.0, "PBEsol": 32.0, "LDA": 30.1}, "static_permittivity_11_22_33": {"r²SCAN+rVV10": [22.4, 31.0, 31.9], "r²SCAN": [22.7, 32.9, 33.0], "PBEsol": [23.9, 33.1, 32.0], "LDA": [22.6, 29.9, 30.1]}, "mean_optical_permittivity": {"r²SCAN+rVV10": 4.97, "r²SCAN": 4.94, "PBEsol": 5.42, "LDA": 5.41}, "e33_C_per_m2": {"r²SCAN+rVV10": -1.9, "r²SCAN": -1.75, "PBEsol": -1.82, "LDA": -1.98}, "e31_C_per_m2": {"r²SCAN+rVV10": -2.32, "r²SCAN": -2.78, "PBEsol": -2.21, "LDA": -1.47}, "e32_C_per_m2": {"r²SCAN+rVV10": -1.92, "r²SCAN": -1.99, "PBEsol": -1.8, "LDA": -1.6}, "e15_C_per_m2": {"r²SCAN+rVV10": -0.34, "r²SCAN": -0.42, "PBEsol": -0.36, "LDA": -0.22}, "e24_C_per_m2": {"r²SCAN+rVV10": 0.67, "r²SCAN": 0.65, "PBEsol": 0.69, "LDA": 0.72}, "d33f_pm_per_V": {"r²SCAN+rVV10": -5.55, "r²SCAN": -5.08, "PBEsol": -5.5, "LDA": -5.79}, "C11_C22_C33_GPa": {"r²SCAN+rVV10": [259, 348, 345], "r²SCAN": [222, 341, 346], "PBEsol": [255, 336, 333], "LDA": [308, 360, 344]}, "C23_C13_C12_GPa": {"r²SCAN+rVV10": [112, 83, 82], "r²SCAN": [110, 71, 66], "PBEsol": [111, 85, 84], "LDA": [121, 107, 110]}, "C44_C55_C66_GPa": {"r²SCAN+rVV10": [73, 62, 90], "r²SCAN": [71, 52, 83], "PBEsol": [69, 59, 87], "LDA": [74, 70, 98]}, "gap_eV": {"r²SCAN+rVV10": 3.88, "r²SCAN": 3.94, "PBEsol": 3.45, "LDA": 3.42, "HSE06": 4.97}, "lattice_constants_A": {"r²SCAN+rVV10": [5.382, 5.19, 5.063], "r²SCAN": [5.398, 5.201, 5.08], "PBEsol": [5.368, 5.178, 5.048], "LDA": [5.32, 5.143, 5.004]}, "what_explains_them_in_r²SCAN+rVV10": {"angles_deg": [89.6, 89.7, 90.0], "volume_per_cation_site_A3": 35.36, "density_g_per_cm3": 5.958, "by_element": {"Gd": {"coordination": 6.9, "bond_A": 2.342, "bader_charge_e": 2.22, "mean_born_charge_e": 4.04, "shift_against_O_pm_per_MV_per_cm": 1.41, "shift_against_O_pm_per_percent_of_strain": -1.88}, "Zr": {"coordination": 6.5, "bond_A": 2.153, "bader_charge_e": 2.69, "mean_born_charge_e": 5.34, "shift_against_O_pm_per_MV_per_cm": 1.2, "shift_against_O_pm_per_percent_of_strain": -1.32}, "O": {"coordination": 3.3, "bond_A": 2.16, "bader_charge_e": -1.35, "mean_born_charge_e": -2.67}}, "mean_stress_in_the_plane_GPa": 7.7, "anions'_mean_polar_shift_A": 0.244, "vacancies'_and_guest_anions'_sites": [{"what": "anion vacancy", "bonded_sites": ["Zr", "Zr", "Zr"], "nearest_dopant_A": 4.5}], "effective_polar_frequency_per_cm": 273, "ions'_part_of_the_permittivity_33": {"linear": 27.0, "between fields of ±1 MV/cm": 27.2}, "with_the_ions_clamped": {"e33_C_per_m2": 0.56, "C33_GPa": 399}, "ions'_part_of_e33_C_per_m2": {"linear": -2.46, "between strains of ±0.5%": -2.47}}}, "tetragonal (P4₂/nmc)": {"orientation": "It has its fourfold axis in the film's plane.", "mean_static_permittivity": {"r²SCAN+rVV10": 37.4, "r²SCAN": 32.3, "PBEsol": 32.8, "LDA": 52.0}, "static_permittivity_normal_to_the_film": {"r²SCAN+rVV10": 34.1, "r²SCAN": 32.6, "PBEsol": 32.4, "LDA": 38.4}, "static_permittivity's_principal_values": {"r²SCAN+rVV10": [18.6, 32.1, 61.5], "r²SCAN": [18.6, 31.6, 46.7], "PBEsol": [19.5, 31.9, 46.8], "LDA": [19.6, 31.7, 104.6]}, "mean_optical_permittivity": {"r²SCAN+rVV10": 4.86, "r²SCAN": 4.82, "PBEsol": 5.27, "LDA": 5.3}, "gap_eV": {"r²SCAN+rVV10": 4.46, "r²SCAN": 4.53, "PBEsol": 3.99, "LDA": 3.9, "HSE06": 5.59}, "lattice_constants_A": {"r²SCAN+rVV10": [5.382, 5.19, 5.102], "r²SCAN": [5.398, 5.201, 5.123], "PBEsol": [5.368, 5.178, 5.097], "LDA": [5.32, 5.143, 5.046]}, "share_of_Hf_and_Zr_with_eight_bonds_of_those_that_vacancies_allow": {"r²SCAN+rVV10": 0.15, "r²SCAN": 0.08, "PBEsol": 0.11, "LDA": 0.23}, "what_explains_them_in_r²SCAN+rVV10": {"angles_deg": [91.2, 86.4, 90.0], "volume_per_cation_site_A3": 35.55, "density_g_per_cm3": 5.925, "by_element": {"Gd": {"coordination": 7.6, "bond_A": 2.365, "bader_charge_e": 2.23, "mean_born_charge_e": 4.03, "shift_against_O_pm_per_MV_per_cm": 0.92}, "Zr": {"coordination": 6.1, "bond_A": 2.133, "bader_charge_e": 2.68, "mean_born_charge_e": 5.31, "shift_against_O_pm_per_MV_per_cm": 1.36}, "O": {"coordination": 3.1, "bond_A": 2.143, "bader_charge_e": -1.35, "mean_born_charge_e": -2.66}}, "mean_stress_in_the_plane_GPa": 4.2, "anions'_mean_tetragonal_shift_along_a_b_c_A": [0.34, 0.01, 0.01], "vacancies'_and_guest_anions'_sites": [{"what": "anion vacancy", "bonded_sites": ["Zr", "Zr", "Zr", "Zr"], "nearest_dopant_A": 4.2}], "effective_polar_frequency_per_cm": 231, "ions'_part_of_the_permittivity_33": {"linear": 29.1, "between fields of ±1 MV/cm": 30.4}}}, "monoclinic (P2₁/c)": {"orientation": "It has its long axis (when stress-free) in the film's plane and its twofold axis in the film's plane.", "mean_static_permittivity": {"r²SCAN+rVV10": 19.4, "r²SCAN": 19.9, "PBEsol": 20.2, "LDA": 19.0}, "static_permittivity_normal_to_the_film": {"r²SCAN+rVV10": 21.7, "r²SCAN": 22.2, "PBEsol": 22.7, "LDA": 21.4}, "static_permittivity's_principal_values": {"r²SCAN+rVV10": [16.6, 19.8, 21.7], "r²SCAN": [17.1, 20.3, 22.2], "PBEsol": [17.4, 20.6, 22.7], "LDA": [16.4, 19.3, 21.4]}, "mean_optical_permittivity": {"r²SCAN+rVV10": 4.78, "r²SCAN": 4.76, "PBEsol": 5.19, "LDA": 5.18}, "gap_eV": {"r²SCAN+rVV10": 4.06, "r²SCAN": 4.14, "PBEsol": 3.64, "LDA": 3.57, "HSE06": 5.16}, "lattice_constants_A": {"r²SCAN+rVV10": [5.382, 5.19, 5.186], "r²SCAN": [5.398, 5.201, 5.199], "PBEsol": [5.368, 5.178, 5.178], "LDA": [5.32, 5.143, 5.139]}, "what_explains_them_in_r²SCAN+rVV10": {"angles_deg": [90.2, 99.3, 90.0], "volume_per_cation_site_A3": 35.73, "density_g_per_cm3": 5.895, "by_element": {"Gd": {"coordination": 6.8, "bond_A": 2.299, "bader_charge_e": 2.2, "mean_born_charge_e": 3.97, "shift_against_O_pm_per_MV_per_cm": 0.59}, "Zr": {"coordination": 6.6, "bond_A": 2.138, "bader_charge_e": 2.68, "mean_born_charge_e": 5.27, "shift_against_O_pm_per_MV_per_cm": 0.66}, "O": {"coordination": 3.4, "bond_A": 2.145, "bader_charge_e": -1.35, "mean_born_charge_e": -2.64}}, "mean_stress_in_the_plane_GPa": 0.0, "vacancies'_and_guest_anions'_sites": [{"what": "anion vacancy", "bonded_sites": ["Zr", "Zr", "Zr"], "nearest_dopant_A": 3.6}], "effective_polar_frequency_per_cm": 343, "ions'_part_of_the_permittivity_33": {"linear": 16.8, "between fields of ±1 MV/cm": 16.8}}}}, "changes": {"from": "ZrO2 with Gd on 6.25% of the cation sites and compensating vacancies on 1.56% of the O sites, as a (001) film at 0% biaxial strain", "the polar phase's static permittivity normal to the film": {"r²SCAN+rVV10": 0.5, "r²SCAN": 1.4, "PBEsol": 0.5, "LDA": -4.0, "methods_agree_on_the_sign": "no"}, "the polar phase's e33, in C/m²": {"r²SCAN+rVV10": -0.66, "r²SCAN": -0.72, "PBEsol": -0.66, "LDA": -0.66, "methods_agree_on_the_sign": "yes"}, "the polar phase's d33 with its plane clamped, in pm/V": {"r²SCAN+rVV10": -2.23, "r²SCAN": -2.32, "PBEsol": -2.3, "LDA": -2.28, "methods_agree_on_the_sign": "yes"}, "the tetragonal phase's static permittivity normal to the film, with its fourfold axis in the film's plane": {"r²SCAN+rVV10": -27.2, "r²SCAN": -41.5, "PBEsol": -33.7, "LDA": -12.2, "methods_agree_on_the_sign": "yes"}}, "r²SCAN+rVV10_structure_of_the_polar_phase": {"cell_A": [[10.765, 0.0, 0.0], [0.0, 10.379, 0.0], [0.057, 0.078, 10.126]], "fractional_positions": {"Gd": "0.9932 0.9940 0.9902; 0.7629 0.4940 0.7508", "Zr": "0.9833 0.9972 0.4959; 0.9979 0.7618 0.7385; 0.0122 0.7583 0.2474; 0.9893 0.4937 0.0033; 0.9858 0.4930 0.4987; 0.0139 0.2585 0.7491; 0.0136 0.2605 0.2492; 0.7604 0.9963 0.7457; 0.7654 0.9938 0.2471; 0.7336 0.7610 0.0028; 0.7336 0.7597 0.4983; 0.7643 0.4938 0.2475; 0.7368 0.2593 0.0012; 0.7319 0.2560 0.4953; 0.4858 0.9961 0.0015; 0.4836 0.9897 0.5028; 0.5152 0.7587 0.7564; 0.5158 0.7562 0.2536; 0.4847 0.4943 0.0011; 0.4884 0.4919 0.4998; 0.5178 0.2524 0.7527; 0.5141 0.2573 0.2490; 0.2645 0.9868 0.7504; 0.2665 0.9939 0.2557; 0.2456 0.7641 0.0180; 0.2337 0.7556 0.5025; 0.2748 0.4704 0.7400; 0.2643 0.4934 0.2549; 0.2339 0.2579 0.0049; 0.2334 0.2506 0.4960", "O": "0.8530 0.8563 0.8656; 0.8825 0.8646 0.6177; 0.8595 0.8610 0.3726; 0.8837 0.8521 0.1254; 0.9502 0.5982 0.8317; 0.8338 0.6083 0.5693; 0.9341 0.5937 0.3212; 0.8197 0.5932 0.0704; 0.8751 0.3487 0.8809; 0.8944 0.3578 0.6199; 0.8577 0.3641 0.3758; 0.8886 0.3643 0.1292; 0.9273 0.0910 0.7991; 0.8117 0.0914 0.5633; 0.9311 0.0951 0.3202; 0.8143 0.0978 0.0755; 0.6092 0.8983 0.8760; 0.6334 0.8860 0.6266; 0.6088 0.8899 0.3765; 0.6366 0.8919 0.1266; 0.6650 0.6631 0.8382; 0.5733 0.6482 0.5843; 0.6811 0.6562 0.3271; 0.5677 0.6547 0.0818; 0.6050 0.3876 0.8784; 0.6318 0.3805 0.6185; 0.6089 0.3906 0.3707; 0.6399 0.3910 0.1246; 0.6817 0.1594 0.8247; 0.5666 0.1485 0.5773; 0.6787 0.1571 0.3212; 0.5657 0.1587 0.0735; 0.3637 0.8592 0.8809; 0.3842 0.8554 0.6280; 0.3597 0.8589 0.3782; 0.3903 0.8612 0.1297; 0.4048 0.6000 0.8326; 0.3221 0.5905 0.5769; 0.4317 0.5947 0.3293; 0.3209 0.5962 0.0826; 0.3656 0.3500 0.8727; 0.3879 0.3550 0.6252; 0.3603 0.3586 0.3755; 0.3893 0.3626 0.1246; 0.4287 0.0900 0.8235; 0.3154 0.0894 0.5769; 0.4300 0.0944 0.3285; 0.3184 0.0947 0.0790; 0.1245 0.8428 0.8680; 0.1328 0.8921 0.6232; 0.1084 0.8875 0.3755; 0.1462 0.8898 0.1301; 0.0817 0.6466 0.5936; 0.1804 0.6542 0.3322; 0.0774 0.6561 0.0747; 0.1235 0.3979 0.8722; 0.1417 0.3818 0.6225; 0.1106 0.3894 0.3750; 0.1413 0.3972 0.1263; 0.1727 0.1412 0.8354; 0.0669 0.1565 0.5704; 0.1798 0.1545 0.3253; 0.0710 0.1732 0.0782"}}, "notes_on_the_results": {"doubts": ["In every method the tetragonal cell has distorted with the cell's own period, and only 8 to 23% of the Hf and Zr that could have eight bonds keep them. That can halve its permittivity.", "The methods disagree widely on the tetragonal phase's mean static permittivity: from 32.3 to 52.0."]}, "run_times": ["one phase's search with PET-MAD, and its r²SCAN+rVV10 relaxations in our DFT code, 3 runs (95 atoms): 786 to 901 s each on 4 vCPUs (AMD EPYC).", "one phase's search with PET-MAD, and its r²SCAN+rVV10 relaxations in our DFT code, 3 runs (95 atoms): 979 to 1,128 s each on 8 vCPUs (AMD EPYC).", "one phase's r²SCAN+rVV10 relaxations in our DFT code as a clamped film, with starts and steps from PET-MAD, 3 runs (95 atoms): 164 to 238 s each on 8 vCPUs (AMD EPYC, Intel Xeon).", "r²SCAN+rVV10 relaxations and responses to fields and strains, for 3 phases, in our DFT code (95 atoms): 5,440 s on 16 vCPUs (AMD EPYC 9755).", "the phases relaxed again in r²SCAN, in our DFT code, with steps from PET-MAD (95 atoms): 346 s on 8 vCPUs (Intel Xeon).", "r²SCAN relaxations and responses to fields and strains, for 3 phases, in our DFT code (95 atoms): 2,449 s on 16 vCPUs (Intel Xeon).", "the phases relaxed again in PBEsol, in our DFT code, with steps from PET-MAD (95 atoms): 163 s on 8 vCPUs (AMD EPYC).", "PBEsol relaxations and responses to fields and strains, for 3 phases, in our DFT code (95 atoms): 1,179 s on 16 vCPUs (AMD EPYC).", "the phases relaxed again in LDA, in our DFT code, with steps from PET-MAD (95 atoms): 535 s on 8 vCPUs (Intel Xeon).", "LDA relaxations and responses to fields and strains, for 3 phases, in our DFT code (95 atoms): 1,252 s on 16 vCPUs (Intel Xeon).", "HSE06 single points in our DFT code, with a search for lower electronic states (95 atoms): 877 s on 16 vCPUs (Intel Xeon)."]}